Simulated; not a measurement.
{"material": "amorphous B₆₇Si₃₃ oxynitride with 26% N", "nominal_atomic_percent": {"B": 27.09, "N": 15.49, "O": 44.08, "Si": 13.34}, "how_its_cells_were_made": "The learned potential PET-MAD-S 1.6 cooled 6 melts of about 103 atoms (starting temperature 3800 to 4400 K) at 110 to 120 K/ps, with its pressure corrected to DFT's, to 45% of their starting temperature, and then to 300 K in a few ps. VASP, in r²SCAN+rVV10 without spin, then relaxed each glass's atoms and volume at 0 K. Springs kept the hot anions from pairing. So fast a quench leaves more disorder than a real glass has, and the composition may really crystallise or unmix.", "caution": "Some of these results are doubtful; see the notes after them.", "cell": "Number 6 of 6. One cell's values scatter about the glass's.", "atoms_in_the_cell": {"B": 28, "N": 16, "O": 46, "Si": 14}, "structure": {"method": "A learned potential's quench, last relaxed in r²SCAN+rVV10 by our DFT code.", "cubic_cell_side_angstrom": 10.644, "positions_angstrom": {"B": [[2.18, 4.93, 8.93], [7.6, 0.34, 4.25], [5.14, 0.2, 9.38], [9.95, 1.72, 0.18], [8.27, 0.95, 9.1], [3.18, 8.21, 4.49], [7.99, 9.55, 10.6], [4.31, 3.46, 4.65], [9.7, 1.57, 2.86], [3.29, 7.83, 7.04], [8.63, 4.64, 7.8], [4.41, 6.46, 8.79], [7.6, 0.63, 6.68], [4.29, 8.6, 2.2], [5.74, 5.35, 4.59], [5.77, 1.6, 5.45], [1.59, 4.96, 2.12], [8.61, 0.33, 1.91], [5.7, 8.17, 7.26], [7.61, 9.44, 8.12], [7.69, 5.78, 5.85], [9.9, 8.35, 5.33], [9.14, 7.11, 7.2], [5.33, 2.37, 2.9], [10.06, 3.91, 2.93], [3.65, 3.67, 1.33], [9.81, 7.83, 2.86], [2.23, 0.71, 2.48]], "N": [[9.16, 1.86, 9.66], [10.16, 7.3, 8.14], [8.01, 10.18, 9.31], [7.24, 1.15, 5.44], [9.79, 4.5, 8.55], [4.61, 4.74, 0.76], [3.61, 5.18, 8.81], [9.75, 1.13, 1.44], [8.68, 0.65, 3.33], [2.28, 0.57, 3.75], [8.72, 6.94, 2.46], [7.64, 10.3, 1.15], [4.31, 8.67, 3.75], [4.52, 7.37, 7.63], [4.75, 0.53, 5.17], [3.47, 2.84, 10.64]], "O": [[2.28, 3.87, 1.82], [8.72, 4.21, 2.71], [0.66, 9.93, 8.14], [8.05, 10.04, 6.94], [6.45, 5.42, 3.43], [4.9, 9.81, 1.66], [7.03, 5.96, 0.75], [0.34, 4.89, 2.74], [5.02, 7.4, 1.76], [6.14, 1.5, 2.28], [8.57, 5.56, 4.87], [2.25, 0.96, 9.17], [2.9, 8.63, 1.68], [8.86, 7.79, 6.07], [9.74, 8.53, 4.02], [2.28, 0.7, 6.47], [0.4, 8.64, 5.97], [5.6, 0.76, 10.45], [8.24, 8.23, 0.01], [3.17, 8.43, 5.85], [4.83, 10.39, 8.29], [1.34, 5.87, 9.53], [0.24, 1.85, 7.68], [5.54, 2.7, 4.28], [5.81, 8.76, 6.05], [2.05, 6.18, 1.76], [3.25, 2.76, 5.08], [10.36, 2.65, 3.35], [6.78, 9.93, 3.94], [4.25, 2.97, 2.46], [6.83, 8.32, 8.12], [2.08, 0.84, 1.19], [1.59, 3.73, 8.61], [6.35, 5.76, 5.79], [8.3, 5.94, 7.21], [7.41, 1.41, 7.94], [5.5, 2.45, 6.61], [2.07, 7.61, 3.94], [0.24, 8.05, 2.04], [7.72, 3.77, 7.34], [5.22, 6.75, 9.82], [2.15, 7.74, 7.82], [4.49, 4.81, 4.7], [0.56, 2.45, 10.47], [9.6, 6.11, 10.64], [5.76, 3.41, 9.08]], "Si": [[1.81, 7.67, 2.33], [8.08, 5.59, 3.28], [6.02, 0.19, 1.32], [8.37, 6.83, 0.78], [3.11, 1.09, 5.11], [4.41, 4.02, 9.86], [0.73, 8.43, 7.55], [2.2, 1.81, 10.53], [5.38, 6.24, 0.75], [5.34, 9.61, 4.74], [0.06, 3.01, 8.82], [1.4, 0.7, 7.8], [10.42, 5.99, 9.27], [6.48, 2.85, 7.78]]}}, "density": {"method": "The volume that VASP's r²SCAN+rVV10 gave after the learned potential's quench.", "known_error": "It was 4% from the measured density (root mean square) in 45 oxide glasses and dense films.", "g_per_cm3": 2.28}, "thermal_conductivity": {"method": "Calculated by the harmonic theory of Allen and Feldman, in r²SCAN+rVV10 without spin, by our plane-wave PAW DFT code. That relaxed the cell's atoms again at its volume, to 0.003 eV/Å, and found its force constants by perturbation theory, at 500 eV and Γ. They were interpolated to 4×4×4 wavevectors, with the long-ranged forces of the Born charges. A mode's diffusivity sums its couplings to the others by the heat flux, and we gave that sum's delta function a Gaussian's standard deviation of 1.9 meV, which is four spacings of the lower half of the modes. The modes have Bose–Einstein statistics, and the structure is frozen at every temperature. Anharmonicity, the long free paths of sound waves, any electrons' heat and a film's interfaces are left out.", "known_error": "It usually reads low, and it failed its check on films. For about 55 bulk oxide glasses at room temperature, it gave a median 0.8 of the measured value, and 0.65 to 1.1 for eight in ten. About a quarter of those were measured as diffusivities, which we multiplied by our own heat capacities. For 19 oxide and nitride films the median was 0.8 too, but that range was 0.5 to 1.6, and it predicted the changes between one laboratory's films no better than assuming none. In–Zn and In–Ga–Zn oxides read 0.45 to 0.75, and no oxide of Hf or Zr could be checked. Other temperatures are nearly unchecked, and the cold values can be much lower still, as Si₃N₄'s was at 100 K.", "at_300_k_w_per_m_k": 0.908, "along_x_y_and_z_at_300_k_w_per_m_k": [0.871, 0.778, 1.07], "by_temperature_w_per_m_k": {"100 K": 0.383, "150 K": 0.563, "200 K": 0.705, "250 K": 0.817, "300 K": 0.908, "400 K": 1.05, "500 K": 1.14, "600 K": 1.21}}, "dielectric_response": {"method": "Perturbation theory in r²SCAN+rVV10 by our DFT code, on a shifted 2×2×2 mesh, with the ions' part from the harmonic modes at Γ. One soft mode can dominate that part in a cell.", "known_error": "These weren't themselves checked against measurements. In 356 oxide cells both constants were a median 2% above those of a method in VASP, whose static constant erred by about 25% against measured oxides. That one was 1.6 to 1.8 times too high for five of nine films with much La or Zr, and only 0.4 to 0.6 of the four highest measured constants, those of Nb₂O₅, SrTa₂O₆, LaLuO₃ and a bismuth borate.", "electronic_dielectric_constant": 2.64, "static_dielectric_constant": 4.86, "mean_born_charges_e": {"B": 2.18, "N": -1.97, "O": -1.67, "Si": 3.37}}, "notes_on_the_results": {"caution": ["In this cell, as last relaxed in r²SCAN+rVV10 by our DFT code, boron has only two neighbours within 2 Å at 2 of 28 sites. The learned potential's fast quench often leaves such atoms, which a real glass needn't have. In r²SCAN+rVV10, cells with them typically have a harmonic mode at 1,800 to 2,100 cm⁻¹, which cells without them lack."]}, "run_times": ["r²SCAN+rVV10 relaxation, perturbation theory with a field and Allen–Feldman sums in our DFT code (104 atoms): 372 s on 16 vCPUs (AMD EPYC)."]}